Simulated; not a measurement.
{"formula": "Bi4GeTe6S", "space_group": "P-3m1", "property": "lattice thermal conductivity", "of": {"temperature_K": 300}, "method": {"name": "the phonons' Boltzmann equation with three-phonon, four-phonon and isotope scattering, and wave-like tunnelling between branches, on forces from r²SCAN+rVV10", "program": "The DFT code, phono3py 4.13 and FourPhonon 1.3, with our own scripts for the force constants", "known_error": "Our test against measurement left out runs that failed such a check."}, "notes": ["Te and S are ordered here on sites with like surroundings, over which a real sample may mix them at random. The conductivity is the ordered model's. Scattering by disorder is left out, so the disordered alloy's may be several times lower, above all where it mixes unlike masses.", "An element's sites are numbered in the order in which the structure lists them.", "Wavevectors q are in the reciprocal axes of the conventional cell.", "The vibrations are calculated without spin–orbit coupling, which can shift them with such heavy atoms.", "The remaining notes are on the crystal's structure and ground state.", "Without spin–orbit coupling, the gap in r²SCAN+rVV10 of a compound of Pb, Bi or Po can be far wider than the real one, as it is in PbTe and Bi₂Te₃.", "With spin–orbit coupling a gap in r²SCAN+rVV10 is usually too narrow, so it needn't be nearer the real one than the gap without."], "caution": "Some of these results are doubtful; see the notes after them.", "structure": {"cell": {"a": 4.302, "c": 24.113}, "sites": [["Bi", "2d", "1/3", "2/3", 0.1562], ["Bi", "2d", "1/3", "2/3", 0.4291], ["Ge", "1a", 0, 0, 0], ["Te", "2c", 0, 0, 0.229], ["Te", "2d", "1/3", "2/3", 0.6437], ["Te", "2d", "1/3", "2/3", 0.9312], ["S", "1b", 0, 0, 0.5]], "relaxed_in": "r²SCAN+rVV10", "starting_structure": "a calculated one, made by putting other elements into a structure from the Materials Project or the Crystallography Open Database and relaxing it with the learned potential PET-OMat"}, "values": {"conductivity_W_per_m_K": null}, "ground_state": {"method": "r²SCAN+rVV10", "program": "dft", "energy_above_hull_meV_per_atom": 18, "magnetic_order": "none"}, "notes_on_the_results": {"notes": ["The conductivity isn't settled, since much of the heat would pass by tunnelling between modes, which this method overestimates in a crystal of weakly bound layers, chains or molecules.", "The solution itself came to 0.97 W/(m K), as a mean over directions. That and the figures below may be far off, and count as no values. The force constants were fitted to the forces in 90 randomly displaced supercells, with Born charges found by perturbation theory with r²SCAN.", "By direction, the solution came to 1.26 W/(m K) in the plane of a and b, and 0.39 along c. The lowest isn't settled, since much of it is tunnelling between modes, which this method overestimates across weakly bound layers or chains.", "The heat capacity is 1.26 MJ/(m³ K). In displacements as large as classical thermal motion's, the cubic forces are 21% of the harmonic ones. The strongest bonds set that figure, which says little of a loosely held atom. Over all the modes, most of which carry little heat, the phonons' widths are on average 5.0% of their frequencies. Four-phonon collisions make 11% of the scattering of those that carry the heat.", "Half of the heat is carried by phonons below 29 cm⁻¹, and nine tenths below 108, in a spectrum that reaches 225. Half is carried by free paths of over 12 nm, in modes that hold 1.6% of the heat capacity. Half is carried by phonons that are faster than 1.2 km/s, and half by those that live longer than 10 ps. These medians follow whichever modes still carry the heat, so more scattering can raise them.", "By frequency, in steps of 20 cm⁻¹ from zero, the shares of the heat are 35, 28, 16, 4, 4, 6 and 4%, with 3% above 140. By branch, counted from the lowest at each wavevector, the first 6 carry 17, 10, 10, 8, 12 and 7%, and the other 30 together 35%.", "These are the 8 modes with the largest shares of the heat on this mesh of 675 wavevectors, each with its number of equivalent wavevectors, its frequency, speed and lifetime, and their joint share: branch 5 at q = (0, 1/15, 1/3), ×6, 19 cm⁻¹, 2.4 km/s, 39 ps, 4.5%; branch 1 at q = (1/15, 0, 0), ×6, 10 cm⁻¹, 1.8 km/s, 47 ps, 3.5%; branch 1 at q = (1/15, 0, 1/3), ×6, 10 cm⁻¹, 1.2 km/s, 110 ps, 3.3%; branch 3 at q = (0, 0, 1/3), ×2, 10 cm⁻¹, 2.0 km/s, 110 ps, 3.0%; branch 5 at q = (1/15, 0, 0), ×6, 19 cm⁻¹, 2.1 km/s, 27 ps, 2.9%; branch 2 at q = (1/15, 0, 0), ×6, 11 cm⁻¹, 1.7 km/s, 29 ps, 2.0%; branch 5 at q = (1/15, 0, 1/3), ×6, 22 cm⁻¹, 2.1 km/s, 22 ps, 1.9%; branch 1 at q = (0, 1/15, 1/3), ×6, 12 cm⁻¹, 1.6 km/s, 36 ps, 1.9%. The modes nearest Γ also stand for the longer waves that the mesh misses, so their shares, and those of the lowest frequencies, depend on the mesh.", "It would be 12% higher without four-phonon scattering, the same with one isotope of each element, and 1% lower by relaxation times, which treat every collision as resisting the flow. Tunnelling between modes gives 20% of it, or 0.20 W/(m K), which is left out of the shares of the heat above. Our own correction for the longest sound waves, which phono3py's mesh samples poorly, gives 8% of the conductivity. In grains of 100 nm, whose walls scatter every phonon, it is 0.80 W/(m K), or 82% as much. That includes 0.20 W/(m K) of tunnelling, which was calculated again with the walls' scattering added to the modes' widths. Of the heat in those grains, tunnelling aside, half is carried below 35 cm⁻¹ and nine tenths below 115, and the lowest three branches carry 32%. Tunnelling isn't calculated again for the mean values without four-phonon scattering and with one isotope of each element, but is held at 0.20 W/(m K).", "By the fitted force constants, the lowest optical mode at Γ is 13 cm⁻¹, moving the atoms mostly perpendicular to c, with 60% of its kinetic energy on Bi (38% on Bi2 and 22% on Bi1) and 33% on Te (18% on Te2); and the lowest mode of the waves that double the cell, at A, is 9 cm⁻¹, moving the atoms mostly perpendicular to c, with 46% of its kinetic energy on Bi (46% on Bi1) and 44% on Te (22% on Te1 and 22% on Te3). Under 40 cm⁻¹ the fit can be off by tens of cm⁻¹, and can hide a weak instability. A mode can be low because its atoms are heavy, so these shares needn't show which atom is held most loosely.", "At 300 K its phonons are strongly damped. Heat then also shifts their frequencies, which is left out, and can change the value by a third or more.", "A separate calculation of its harmonic spectrum, by frozen waves, found no imaginary mode at its own wavevectors."]}, "run_times": {"this_property": ["Drawing of randomly displaced supercells: 1 s on 4 vCPUs (AMD EPYC).", "r²SCAN+rVV10 single point, 94 runs: from 10 s (36 atoms, 8 k-points) to 57 s (60 atoms, 6 k-points) on 16 vCPUs, summing to 29 min.", "r²SCAN DFPT permittivity and Born charges with their ground state (12 atoms, 144 k-points, 288-point k-mesh for the density and further k-points of its own for the field's response): 79 s on 16 vCPUs (AMD EPYC).", "phono3py and FourPhonon, phonon Boltzmann transport with three-phonon scattering and randomly sampled four-phonon processes, after a fit of force constants to given forces (12 atoms, 675 three-phonon q-points): 4.7 min on 16 vCPUs (AMD EPYC).", "Together these used 9.3 vCPU-hours."]}}